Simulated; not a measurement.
{"material": "amorphous SiO₂/largely crystalline HfO₂ with an oxide layer of 50% Be and 50% P", "family": "dipole layers between amorphous silica and largely crystalline hafnia", "design": {"dopant": "Be", "codopant": "P", "share": 50}, "added_cations_1e14_per_cm2": {"Be": 3.63, "P": 3.63}, "method": "Learned potentials made this structure. NEP89 quenched the two films, and PET-MAD relaxed them, and then, with every mass set to 25 u, melted the middle of the stack at 5000 K, held it at 3200 K for 4.5 ps, cooled it to 1400 K in 9 ps and then to 100 K, and relaxed it. r²SCAN at 500 eV (PAW, Γ point, dipole correction) then relaxed it for up to 12 steps, towards 0.12 eV/Å. Atoms tagged 0 stayed where the potentials put them, and those tagged 2 moved as one body. The undoped stacks' and crystalline oxides' values were calculated beforehand in the DFT code, with the same PAW files. A threshold shift is the vacuum step of a blank, which is the same stack with a layer of HfO₂, less this stack's. In trials with P alone, no chain of bonds joined the silica to the hafnia in 3 of 16 cells. The shift of such a cell is that of two separate faces with the oxide between them, and not of a bonded gate stack.", "check_against_measurements": "This method missed its check: for six elements, differences between mean shifts were 0.32 V off, where 0.25 was allowed and predicting no change gives 0.44. That supports a large change's direction, and not its size. The other quantities are unchecked. No measured shift was compared for Be. No measured shift was compared for P.", "limits": "There is no silicon channel, gate metal or fixed charge, and the layer was put at the interface by hand. The potentials have no explicit long-range electrostatics. PET-MAD's energies favour large dipoles more than r²SCAN's do, so it probably exaggerates differences between layers. The slab's free faces can set its gap. The melt's height is fixed by an assumed volume for each oxide, which the added thickness mostly repeats.", "note": "This is one small glass. Its step scatters from glass to glass by 0.6 to 1.2 V, depending on the layer, so only the mean of many is a prediction. A state's shares are as the DFT code divides it among the atoms, and another division would give other shares.", "zero_of_the_shifts": "The blank only adds HfO₂ to HfO₂, which should shift nothing, yet its vacuum step lies 0.26 ± 0.05 V from that of the stack with no layer, for an unknown cause. So the zero of these shifts is unsure by about that much, and those from the blank were mostly more negative than the measured ones. This layer's mean shift is negative from the blank and positive from the stack with no layer, so the calculation doesn't show which way it moves a threshold.", "threshold_shift_of_all_cells_V": {"mean": -0.254, "standard_error": 0.106, "cells": 126, "mean_from_the_stack_with_no_layer": 0.026}, "r2SCAN": {"vacuum_step_hafnia_less_silica_eV": 0.986, "slab_gap_eV": 3.123, "highest_filled_state_shares": {"O": 0.95, "Si": 0.0, "Hf": 0.05, "Be": 0.0, "P": 0.0}, "lowest_empty_state_shares": {"O": 0.72, "Si": 0.27, "Hf": 0.0, "Be": 0.0, "P": 0.0}, "threshold_shift_V": -1.984, "largest_force_left_eV_per_angstrom": 0.114, "dopants": {"Be": {"effective_coordination_number": 3.07, "oxygen_bond_angstrom": 1.569, "share_of_its_oxygens_on_Si": 0.15, "share_of_its_oxygens_on_Hf": 0.54}, "P": {"effective_coordination_number": 3.97, "oxygen_bond_angstrom": 1.536, "share_of_its_oxygens_on_Si": 0.19, "share_of_its_oxygens_on_Hf": 0.56}}, "Si_O_Si_bridges": 46, "oxygens_on_one_Si": 4, "O_O_bonds": 0}, "structure_from_the_learned_potentials": {"cell_angstrom": [10.5, 10.5, 29.0], "elements": "O O Si Si Si Si O Si O O O Si O O O O O O O O Si Si Si Si O O O O O O O Si O O O O O O Si O Si O O O Si Si Si Si O O Si Si Si O O O Si O O O O O O Si Si Si O O O O O O Hf O O O Hf O Hf O O Hf Hf O Hf O O O O Hf O Hf Hf O O O O O O O O O O O O O O O O Hf O O Hf Hf O Hf O O O O Hf Hf Hf O Hf Hf Hf Hf O O O O O O Hf O O O O Hf Hf O O Hf O O O O Be Be O O P O O O P O P Be O Be P O O O", "tags": "0100001111100111010100100100001000100110110110111110111110110001001100001121112222212221222111221122212121111112122221121212122112112221121121211111111111111111111111", "positions_angstrom": [[1.488, 1.186, 6.887], [3.614, 1.502, 9.745], [5.208, 3.607, 6.231], [2.001, 6.512, 8.452], [0.108, 1.765, 7.582], [2.524, 10.424, 6.661], [0.214, 3.667, 11.564], [8.001, 1.054, 11.796], [3.28, 3.261, 11.63], [3.883, 0.627, 12.189], [6.984, 2.275, 11.946], [10.142, 4.735, 7.881], [2.964, 9.984, 8.18], [8.862, 8.226, 10.649], [4.736, 9.65, 10.189], [7.992, 0.172, 13.133], [0.076, 7.246, 5.088], [9.271, 7.776, 13.123], [6.92, 10.474, 6.1], [5.783, 9.323, 12.615], [5.449, 0.636, 6.434], [6.545, 5.991, 6.373], [4.03, 4.712, 11.445], [3.738, 6.014, 6.096], [5.057, 3.62, 7.848], [6.627, 3.835, 9.878], [7.717, 6.801, 5.617], [5.443, 2.107, 5.754], [2.614, 6.814, 5.264], [1.752, 9.341, 5.729], [2.313, 7.213, 9.855], [5.653, 4.68, 8.911], [9.348, 0.839, 7.072], [1.266, 7.563, 7.456], [7.674, 0.125, 10.525], [9.539, 5.99, 7.061], [3.376, 6.123, 7.681], [3.433, 8.428, 12.043], [9.614, 4.587, 10.872], [9.103, 8.836, 6.202], [4.437, 9.641, 11.784], [0.296, 1.978, 9.158], [10.342, 3.314, 7.101], [9.589, 1.458, 11.567], [6.81, 3.833, 11.482], [9.23, 7.217, 6.017], [3.099, 1.709, 11.256], [6.762, 9.852, 13.76], [4.439, 5.14, 9.921], [9.304, 4.422, 9.27], [0.194, 1.007, 10.402], [4.172, 0.146, 9.059], [2.425, 7.316, 11.46], [1.574, 8.571, 16.507], [10.144, 6.084, 11.088], [0.987, 7.974, 11.921], [9.951, 7.537, 11.651], [7.96, 9.428, 8.297], [1.522, 1.215, 11.294], [10.182, 10.116, 9.79], [6.523, 4.466, 5.805], [3.907, 4.44, 5.668], [3.986, 0.092, 5.914], [8.627, 9.554, 9.762], [1.427, 7.761, 5.839], [8.323, 10.082, 6.87], [5.496, 4.507, 12.18], [3.016, 5.873, 11.987], [5.176, 6.732, 5.906], [1.083, 5.178, 8.492], [6.45, 5.825, 8.023], [5.37, 0.556, 8.053], [7.336, 5.84, 16.605], [8.839, 2.862, 17.518], [7.478, 4.277, 22.09], [9.575, 8.059, 15.638], [6.636, 9.662, 18.584], [9.339, 10.326, 20.196], [7.479, 8.058, 23.469], [0.483, 6.811, 21.888], [3.978, 4.282, 22.1], [5.729, 5.393, 22.373], [3.976, 8.061, 23.475], [7.365, 7.411, 17.909], [5.729, 0.149, 22.382], [0.478, 4.282, 22.099], [9.228, 1.512, 23.862], [7.149, 1.278, 18.586], [2.227, 1.517, 23.869], [3.978, 2.813, 23.493], [5.728, 1.514, 23.859], [0.69, 9.194, 19.762], [6.318, 2.954, 17.821], [5.326, 6.282, 15.997], [2.228, 9.209, 23.906], [2.228, 3.961, 23.912], [3.228, 0.497, 18.027], [0.164, 7.624, 18.65], [9.225, 3.957, 23.911], [0.481, 9.536, 22.089], [3.971, 1.564, 21.906], [2.291, 2.816, 19.912], [2.227, 6.766, 23.853], [1.906, 0.439, 20.343], [7.477, 1.559, 21.904], [4.737, 2.964, 19.078], [1.205, 4.908, 18.045], [5.551, 5.632, 20.287], [7.157, 4.801, 18.391], [3.797, 1.251, 19.744], [7.081, 3.852, 16.028], [3.966, 6.812, 21.889], [7.24, 6.439, 19.723], [0.48, 8.059, 23.474], [5.73, 9.205, 23.901], [2.228, 0.155, 22.387], [7.478, 9.532, 22.083], [0.444, 10.454, 18.146], [5.9, 8.142, 19.756], [3.976, 9.536, 22.09], [0.769, 6.808, 17.008], [0.478, 2.812, 23.494], [1.934, 10.481, 16.703], [9.229, 6.762, 23.841], [9.237, 1.048, 18.588], [9.228, 5.393, 22.373], [2.228, 5.399, 22.378], [4.011, 7.266, 19.929], [5.47, 9.8, 16.991], [5.731, 3.959, 23.912], [5.451, 0.135, 20.065], [2.535, 8.503, 19.836], [5.726, 6.765, 23.84], [0.48, 1.564, 21.907], [7.478, 2.81, 23.49], [2.654, 5.642, 20.251], [10.293, 2.539, 19.521], [9.227, 9.202, 23.899], [9.454, 5.614, 16.97], [9.822, 4.358, 18.622], [9.23, 0.149, 22.382], [9.075, 5.448, 20.125], [7.476, 6.805, 21.886], [3.009, 4.311, 18.902], [3.848, 6.52, 18.041], [6.023, 0.314, 14.791], [0.71, 1.791, 13.696], [10.152, 0.072, 15.286], [0.25, 2.44, 12.408], [1.025, 1.963, 20.389], [9.264, 2.45, 14.987], [1.034, 1.839, 16.158], [5.008, 0.393, 15.992], [8.085, 6.252, 14.686], [2.678, 6.174, 15.917], [5.239, 1.783, 16.523], [8.63, 7.632, 14.505], [8.222, 4.547, 11.747], [0.02, 1.573, 15.04], [8.437, 3.14, 16.048], [7.428, 8.625, 14.584], [9.399, 9.584, 16.278], [3.991, 5.855, 16.616], [3.637, 0.104, 15.426], [8.426, 9.969, 17.39], [4.09, 4.358, 17.017]]}, "structure_after_r2SCAN": {"cell_angstrom": [10.5, 10.5, 29.0], "elements": "O O Si Si Si Si O Si O O O Si O O O O O O O O Si Si Si Si O O O O O O O Si O O O O O O Si O Si O O O Si Si Si Si O O Si Si Si O O O Si O O O O O O Si Si Si O O O O O O Hf O O O Hf O Hf O O Hf Hf O Hf O O O O Hf O Hf Hf O O O O O O O O O O O O O O O O Hf O O Hf Hf O Hf O O O O Hf Hf Hf O Hf Hf Hf Hf O O O O O O Hf O O O O Hf Hf O O Hf O O O O Be Be O O P O O O P O P Be O Be P O O O", "tags": "0100001111100111010100100100001000100110110110111110111110110001001100001121112222212221222111221122212121111112122221121212122112112221121121211111111111111111111111", "positions_angstrom": [[1.488, 1.186, 6.887], [3.589, 1.501, 9.725], [5.208, 3.607, 6.231], [2.001, 6.512, 8.452], [0.108, 1.765, 7.582], [2.524, 10.424, 6.661], [0.111, 3.667, 11.627], [7.909, 1.039, 11.808], [3.213, 3.281, 11.569], [3.829, 0.664, 12.182], [6.919, 2.282, 11.923], [10.142, 4.735, 7.881], [2.964, 9.984, 8.18], [8.799, 8.273, 10.774], [4.724, 9.672, 10.21], [7.874, 0.221, 13.176], [0.076, 7.246, 5.088], [9.26, 7.632, 13.259], [6.92, 10.474, 6.1], [5.699, 9.387, 12.678], [5.449, 0.636, 6.434], [6.545, 5.991, 6.373], [3.986, 4.719, 11.425], [3.738, 6.014, 6.096], [5.057, 3.62, 7.848], [6.616, 3.834, 9.872], [7.717, 6.801, 5.617], [5.443, 2.107, 5.754], [2.614, 6.814, 5.264], [1.752, 9.341, 5.729], [2.281, 7.219, 9.854], [5.653, 4.68, 8.911], [9.348, 0.839, 7.072], [1.266, 7.563, 7.456], [7.598, 0.119, 10.524], [9.539, 5.99, 7.061], [3.376, 6.123, 7.681], [3.379, 8.459, 12.017], [9.558, 4.608, 10.888], [9.103, 8.836, 6.202], [4.386, 9.677, 11.807], [0.26, 1.964, 9.159], [10.342, 3.314, 7.101], [9.494, 1.462, 11.553], [6.758, 3.839, 11.484], [9.23, 7.217, 6.017], [3.041, 1.719, 11.23], [6.67, 9.886, 13.855], [4.428, 5.143, 9.903], [9.302, 4.428, 9.271], [0.14, 1.015, 10.428], [4.172, 0.146, 9.059], [2.377, 7.332, 11.469], [1.42, 8.638, 16.728], [10.073, 6.111, 11.08], [0.937, 7.954, 11.951], [9.886, 7.526, 11.755], [7.96, 9.428, 8.297], [1.487, 1.181, 11.277], [10.128, 10.122, 9.806], [6.523, 4.466, 5.805], [3.907, 4.44, 5.668], [3.986, 0.092, 5.914], [8.582, 9.549, 9.8], [1.427, 7.761, 5.839], [8.323, 10.082, 6.87], [5.442, 4.51, 12.165], [2.983, 5.886, 11.965], [5.176, 6.732, 5.906], [1.083, 5.178, 8.492], [6.45, 5.825, 8.023], [5.37, 0.556, 8.053], [7.241, 5.902, 16.884], [8.786, 2.922, 17.766], [7.332, 4.35, 22.375], [9.426, 8.108, 15.775], [6.542, 9.709, 18.873], [9.186, 10.373, 20.443], [7.333, 8.131, 23.754], [0.338, 6.884, 22.172], [3.833, 4.356, 22.384], [5.583, 5.466, 22.658], [3.831, 8.134, 23.759], [7.281, 7.451, 18.201], [5.583, 0.222, 22.666], [0.333, 4.355, 22.384], [9.082, 1.585, 24.146], [7.051, 1.327, 18.824], [2.082, 1.59, 24.154], [3.832, 2.886, 23.778], [5.583, 1.587, 24.144], [0.568, 9.278, 20.046], [6.199, 2.985, 18.064], [5.208, 6.333, 16.307], [2.083, 9.282, 24.19], [2.082, 4.034, 24.197], [3.145, 0.536, 18.286], [0.074, 7.704, 18.909], [9.079, 4.03, 24.196], [0.335, 9.609, 22.374], [3.825, 1.636, 22.191], [2.178, 2.889, 20.199], [2.081, 6.839, 24.137], [1.764, 0.517, 20.614], [7.331, 1.632, 22.189], [4.632, 2.976, 19.322], [1.103, 4.961, 18.354], [5.385, 5.674, 20.552], [6.988, 4.856, 18.64], [3.668, 1.299, 20.023], [7.006, 3.919, 16.295], [3.821, 6.885, 22.173], [7.088, 6.466, 20.009], [0.334, 8.132, 23.758], [5.585, 9.278, 24.186], [2.083, 0.228, 22.671], [7.333, 9.605, 22.367], [0.358, 10.534, 18.389], [5.767, 8.188, 20.02], [3.831, 9.609, 22.374], [0.671, 6.853, 17.297], [0.332, 2.885, 23.778], [1.858, 10.523, 16.961], [9.084, 6.835, 24.126], [9.136, 1.095, 18.836], [9.083, 5.466, 22.658], [2.082, 5.472, 22.662], [3.873, 7.344, 20.223], [5.424, 9.818, 17.222], [5.586, 4.032, 24.196], [5.326, 0.19, 20.31], [2.412, 8.596, 20.106], [5.581, 6.838, 24.124], [0.334, 1.637, 22.191], [7.332, 2.883, 23.774], [2.519, 5.723, 20.539], [10.18, 2.584, 19.805], [9.081, 9.275, 24.184], [9.357, 5.672, 17.243], [9.734, 4.403, 18.915], [9.084, 0.222, 22.667], [8.927, 5.488, 20.389], [7.331, 6.878, 22.17], [2.936, 4.38, 19.218], [3.698, 6.564, 18.33], [5.943, 0.256, 14.962], [0.415, 1.72, 13.749], [9.821, 0.135, 15.43], [0.007, 2.47, 12.518], [0.907, 2.033, 20.683], [9.192, 2.593, 15.205], [0.968, 1.772, 16.177], [4.958, 0.384, 16.207], [7.97, 6.253, 14.888], [2.565, 6.223, 16.191], [5.216, 1.786, 16.697], [8.542, 7.607, 14.636], [8.154, 4.578, 11.742], [-0.167, 1.571, 15.165], [8.371, 3.23, 16.314], [7.352, 8.604, 14.555], [9.214, 9.614, 16.465], [3.867, 5.903, 16.91], [3.577, 0.104, 15.664], [8.326, 9.993, 17.641], [3.956, 4.402, 17.292]]}, "run_times": ["melt and quench of 2 cells with the learned potential PET-MAD, 64 runs (166 atoms): 2,256 to 5,092 s each on 4 vCPUs (AMD EPYC, Intel Xeon).", "r²SCAN relaxation, 126 runs (166 atoms): 120 to 810 s each on 16 vCPUs (AMD EPYC, Intel Xeon).", "HSE06 single point, 4 runs (166 atoms): 592 to 668 s each on 16 vCPUs (AMD EPYC, Intel Xeon)."]}